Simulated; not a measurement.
{"formula": "Ni3Al", "space_group": "Pm-3m", "property": "optical response and colour of a metal", "method": {"name": "r²SCAN", "program": "dft", "known_error": "In our tests on 21 metals, its reflectance near 633 nm missed the measured one by 4 percentage points in the median, but by 19 to 28 in copper, TiN and AuAl₂, and in an earlier test by 38 in VN."}, "notes": ["The spectrum is that of independent particles, without local fields or spin–orbit coupling. The free electrons' damping isn't calculated, but taken as 0.1 eV. The transitions between bands are smeared by 0.1 eV, and their lifetimes, which would smooth peaks and dips, are left out.", "A reflectance is a flat surface's at normal incidence, and the colour is that of its mirror reflection in daylight. They and ε are means over polarisations. The film is free-standing and has that mean ε, and the sunlight is AM1.5G. The sphere is far smaller than the wavelength, and a value for a range is a mean over photon energy.", "These are the figures of the magnetic order that is given, and can change much with that order. The plasma energy and colour can be far off if the moments are false.", "The lowest plasmon is taken as the first energy at which ε₁ rises through zero with an ε₂ under 2, or under 5 if that zero is sharp. The strongest peak of energy loss can lie far higher. Over 8 eV ε₁ often grazes zero, so the plasmon can be many eV wide, and another zero could have counted. Its energy hasn't been tested against measurement.", "The remaining notes are on the crystal's structure and ground state.", "r²SCAN can give a metal moments that are too large, or that the real one lacks, and can choose the wrong order."], "structure": {"cell": {"a": 3.526}, "sites": [["Ni", "3c", 0, 0.5, 0.5], ["Al", "1a", 0, 0, 0]], "relaxed_in": "r²SCAN", "starting_structure": "a calculated one from the Materials Project"}, "values": {"unscreened_plasma_energy_of_free_electrons_eV": 4.4, "lowest_plasmon_eV": 19.65, "interband_onset_eV": null, "reflectance_percent": {"450 nm": 61, "550 nm": 66, "633 nm": 67, "650 nm": 68}, "permittivity_at_633_nm": {"ε1": -12, "ε2": 26}, "interband_ε2": {"0.5 eV": 24, "0.75 eV": 42, "1 eV": 61, "1.25 eV": 48, "1.5 eV": 44, "2 eV": 25, "3 eV": 9.8, "5 eV": 7.7}, "plasmonic_quality_−ε1/ε2_at_633_nm": 0.46, "colour_CIELAB": {"L*": 85, "a*": -1, "b*": 4, "C*": 4}, "sunlight_absorbed_by_an_opaque_piece_percent": 34, "daylight_through_a_10_nm_film_percent": 19, "absorption_of_a_small_sphere_in_water_um2_per_um3": {"400 to 700 nm": 16, "700 to 1350 nm": 3.1}, "mean_interband_ε2_from_800_to_2500_nm": 46}, "ground_state": {"method": "r²SCAN", "program": "dft", "energy_above_hull_meV_per_atom": 0, "magnetic_order": "ferromagnetic"}, "notes_on_the_results": {"notes": ["The mean ε₁ first rises through zero at 0.56 eV, but with an ε₂ of 38 that is too damped to count as a plasmon. The lowest zero that is sharp, or has little loss, is the plasmon at 19.65 eV.", "Up to 8 eV, the mean ε₂ of the transitions between bands has local peaks of 61 at 1.0 eV and 8.9 at 4.6 eV. It is already over 1 at 0.3 eV, the lowest energy that is looked at, so no onset is given. A clear window, in which it stays under 1 just above the plasmon, is looked for only where the plasmon lies under 5 eV.", "Between 0.5 and 5 eV, a small sphere of it in water absorbs with its most prominent peak at 3.80 eV, where its cross-section for each volume is 64 μm² per μm³ and ε is −1.5 + 5.7i. The sphere's plasmon needs ε₁ near −3.5 and a small ε₂."]}, "run_times": {"this_property": ["r²SCAN single point with independent-particle optics (4 atoms, 4,394 k-points, 31 empty bands, spin-polarised): 2.9 min on 4 vCPUs (AMD EPYC)."]}}